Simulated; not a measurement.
{"layers_of": "CO", "formula": "CO", "series": "Only the coverage changes.", "face": "C54-TiSi₂(111)", "about": "Part of a network of reactions for the thermal atomic layer deposition of TiSi2 on itself. The slab was cut from the crystal at rev-vdW-DF2's lattice (a = 4.805, b = 8.267, c = 8.541 Å), and is 6.9 Å thick, with its lowest 42% of atoms held and Si outermost. In rev-vdW-DF2 it had the lowest surface energy of 26 endings of 9 low-index faces that aren't polar, each in its smallest cell, at chemical potentials midway between those of the film's equilibria with its two neighbouring solids. In rev-vdW-DF2's tests of this slab with Cl, CO and an adatom, a finer k-mesh than the energies' moved an energy of adsorption by up to 0.01 eV (1.1%), a wider cell (where the site was the same) by 0.006 eV (0.5%), and more held layers by 0.04 eV (3.5%), where the percentages are of those energies' mean size. The film is taken to be this form of the crystal, though it may grow in another, or be amorphous.", "method": "Plane-wave PAW DFT in our DFT code. rev-vdW-DF2 made the structures and vibrations, from starts that learned potentials proposed, and r²SCAN+rVV10, optB88-vdW and RPBE are single points on those structures. optB88-vdW is close kin to rev-vdW-DF2, so their agreement shows little. RPBE has no dispersion, so it binds large fragments too weakly, to the slab and to each other. A star marks what is adsorbed. Energies are electronic, with no zero-point energy unless they say so. PET-MAD ran with D3 dispersion. The slab is Ti24Si48, with its lowest 30 atoms held, in a cell of 1.36 nm² by 25 Å, with a dipole correction. Its k-mesh is 2×2 shifted for structures and 3×3 for energies, which are extrapolated from a Gaussian smearing of 0.2 eV. Each energy had a search for lower electronic states. rev-vdW-DF2's also tested for a magnet, and the other methods have spin only where it found one. Each layer is the lowest that was found with every copy whole and touching the slab, and with no atom of the slab over about 1.8 Å from its site. It has to repeat with the cell, so an order that doesn't fit is missed. Copies may not come within bonding distance, of about 1.25 single bonds, except by metal, Si or B atoms, or as bare P. Nothing here tests a layer against breaking up, or against a compound of the film.", "known_errors": ["Against 9 binding energies of H, O and small molecules on Ru, Rh and Ir, derived from measurements, the mean absolute error was 0.33 eV (29% of the mean size) in rev-vdW-DF2, 0.49 (43%) in r²SCAN+rVV10, 0.33 (29%) in optB88-vdW and 0.29 (25%) in RPBE. In rev-vdW-DF2, all of them were too strong. RPBE's error is mostly that of NH₃ and two alkanes, which it binds too weakly or not at all. In rev-vdW-DF2, 7 differences between them of over 0.2 eV (0.61 on average) were 25% off, and 100% had the right sign. So rev-vdW-DF2 missed our pass mark (0.2 eV and 25%, with differences under 50% off and 85% right in sign). Trends between faces are barely tested. No measured case had a halogen, a precursor or a large ligand, or was on Mo or a compound.", "Against the 7 densest layers seen in vacuum on Ru and Rh, the mean absolute error was 0.10 of a layer (17% of the mean size) in rev-vdW-DF2, 0.14 (23%) in r²SCAN+rVV10, 0.10 (17%) in optB88-vdW and 0.08 (14%) in RPBE. Ours end where one more molecule binds by under 30 kT, partly at assumed temperatures, and Cl's and Br's were 56% and 31% too dense in rev-vdW-DF2, though slow sticking may limit the measured ones. Against 2 measured falls of binding with coverage on Ru, the mean absolute error was 0.18 eV (41% of the mean size) in rev-vdW-DF2, 0.15 (34%) in r²SCAN+rVV10, 0.18 (40%) in optB88-vdW and 0.07 (16%) in RPBE. So rev-vdW-DF2 met our pass mark (20% in the layers, and 0.2 eV and 50% in the falls). No measured case was of a large ligand, or on Mo or a compound.", "For 42 random fragments and faces, a search twice as long from another seed differed by 0.010 eV a copy on average over 216 counts (4% of their mean change with coverage), and 0.24 at worst, where no atom of the slab had moved by over 0.8 Å. Where one had, it was 0.037 eV a copy on average over 69 counts (11% of their mean change with coverage), and 0.23 at worst.", "In 54 random cases with no spin in the narrower cells, VASP's r²SCAN+rVV10 gave the changes in a copy's mean energy with coverage within 0.011 eV of this program's on average (2.4% of their mean size), and 0.05 eV at worst."], "search": "At each count the learned potential PET-MAD began 80 to 112 relaxations, of ordered and random arrangements and of changes to the lowest. Another learned potential also ranked the lowest, with short anneals. DFT relaxed up to 4 of each count, and a lower one may exist.", "reaction": "CO(g) → CO*", "how_to_read": "A further copy's energy is the mean for those added since the row before. Structures have z from the clean slab's highest atom. Only the last listed copy vibrates, with everything else still, and it needn't be a typical one.", "clean_face_in_rev-vdW-DF2": {"sides_Å": [[11.89, 0.0], [-3.26, 11.46]], "repeats_of_its_smallest_cell": 6, "work_function_eV": 4.68, "highest_atoms_Å": "Si 5.89 2.70 -2.36; Si -0.05 2.70 -2.36; Si 8.77 6.52 -2.36; Si 2.82 6.52 -2.36; Si 5.70 10.34 -2.36; Si -0.24 10.34 -2.36; Ti 1.99 1.18 -1.77; Ti 7.94 1.18 -1.77; Ti 4.87 5.00 -1.77; Ti -1.08 5.00 -1.77; Ti 1.80 8.82 -1.77; Ti 7.74 8.82 -1.77; Ti 4.92 0.45 -1.00; Ti 10.87 0.45 -1.00; Ti 7.80 4.27 -1.00; Ti 1.86 4.27 -1.00; Ti 4.73 8.09 -1.00; Ti -1.21 8.09 -1.00; Si 3.81 2.75 -0.64; Si 9.75 2.75 -0.64; Si 6.68 6.57 -0.64; Si 0.74 6.57 -0.64; Si 3.61 10.39 -0.64; Si -2.33 10.39 -0.64; Si 6.14 2.61 0.00; Si 0.20 2.61 0.00; Si 9.02 6.43 0.00; Si 3.07 6.43 0.00; Si 5.95 10.25 0.00; Si 0.01 10.25 0.00"}, "layers": [{"copies": 1, "per_nm²": 0.7, "each_further_copy_eV": {"rev-vdW-DF2": -1.33, "r²SCAN+rVV10": -1.37, "optB88-vdW": -1.28, "RPBE": -0.9, "range": "0.47 eV, 39% of their mean size (0.09 eV without RPBE)", "signs": "agree"}, "in_rev-vdW-DF2": {"copies_by_their_bonds": {"C to 1 Ti": 1}, "bonds_to_the_slab_Å": {"C–Ti": "2.06"}, "mean_bader_charge_e": -0.44, "work_function_eV": 4.83, "largest_move_of_a_slab_atom_Å": 0.12, "the_last_copy's_wavenumbers_cm-1": "69 74 333 409 418 1894", "structure_Å": "C 8.32 3.86 1.05; O 8.58 3.66 2.17"}}, {"copies": 3, "per_nm²": 2.2, "each_further_copy_eV": {"rev-vdW-DF2": -1.26, "r²SCAN+rVV10": -1.3, "optB88-vdW": -1.21, "RPBE": -0.83, "range": "0.47 eV, 41% of their mean size (0.09 eV without RPBE)", "signs": "agree"}, "mean_of_all_copies_eV": {"rev-vdW-DF2": -1.28, "r²SCAN+rVV10": -1.33, "optB88-vdW": -1.24, "RPBE": -0.85}, "in_rev-vdW-DF2": {"copies_by_their_bonds": {"C to 1 Ti": 3}, "bonds_to_the_slab_Å": {"C–Ti": "2.07"}, "to_the_nearest_other_copy_Å": "4.65 to 4.75", "mean_bader_charge_e": -0.43, "work_function_eV": 5.05, "largest_move_of_a_slab_atom_Å": 0.13, "the_last_copy's_wavenumbers_cm-1": "67 74 327 405 418 1900", "structure_Å": "C 5.21 7.67 1.07; O 5.47 7.47 2.18; C 8.35 3.86 1.07; O 8.61 3.66 2.18; C 5.42 -0.01 1.05; O 5.69 -0.23 2.16"}}, {"copies": 6, "per_nm²": 4.4, "each_further_copy_eV": {"rev-vdW-DF2": -1.09, "r²SCAN+rVV10": -1.14, "optB88-vdW": -1.05, "RPBE": -0.66, "range": "0.48 eV, 49% of their mean size (0.09 eV without RPBE)", "signs": "agree"}, "mean_of_all_copies_eV": {"rev-vdW-DF2": -1.19, "r²SCAN+rVV10": -1.23, "optB88-vdW": -1.14, "RPBE": -0.75}, "in_rev-vdW-DF2": {"copies_by_their_bonds": {"C to 1 Ti": 6}, "bonds_to_the_slab_Å": {"C–Ti": "2.08"}, "to_the_nearest_other_copy_Å": "4.69", "mean_bader_charge_e": -0.41, "work_function_eV": 5.29, "largest_move_of_a_slab_atom_Å": 0.13, "the_last_copy's_wavenumbers_cm-1": "67 72 322 404 412 1907", "structure_Å": "C 2.38 3.84 1.06; O 2.65 3.63 2.17; C -0.69 7.68 1.07; O -0.42 7.47 2.18; C 8.32 3.84 1.07; O 8.59 3.63 2.17; C 5.44 0.02 1.07; O 5.72 -0.19 2.17; C 5.25 7.67 1.07; O 5.53 7.45 2.17; C 11.39 0.03 1.07; O 11.66 -0.18 2.17"}}, {"copies": 9, "per_nm²": 6.6, "each_further_copy_eV": {"rev-vdW-DF2": -0.57, "r²SCAN+rVV10": -0.52, "optB88-vdW": -0.53, "RPBE": 0.12, "range": "0.69 eV, 159% of their mean size (0.05 eV without RPBE)", "signs": "differ, but only by RPBE's"}, "mean_of_all_copies_eV": {"rev-vdW-DF2": -0.98, "r²SCAN+rVV10": -0.99, "optB88-vdW": -0.94, "RPBE": -0.46}, "in_rev-vdW-DF2": {"copies_by_their_bonds": {"C to 1 Ti": 9}, "bonds_to_the_slab_Å": {"C–Ti": "2.07 to 2.09"}, "to_the_nearest_other_copy_Å": "2.94 to 3.38", "mean_bader_charge_e": -0.41, "work_function_eV": 5.54, "largest_move_of_a_slab_atom_Å": 0.29, "the_last_copy's_wavenumbers_cm-1": "124 155 314 384 438 1872", "structure_Å": "C -0.89 7.93 1.13; O -0.74 7.86 2.27; C 8.13 4.11 1.12; O 8.28 4.03 2.27; C 5.15 7.57 1.05; O 5.41 7.34 2.16; C 8.03 11.39 1.05; O 8.29 11.15 2.16; C -0.88 4.99 0.53; O -0.79 4.98 1.69; C 2.29 3.75 1.05; O 2.55 3.52 2.16; C 5.24 0.29 1.13; O 5.39 0.22 2.27; C 2.00 8.81 0.53; O 2.07 8.80 1.69; C 8.13 1.16 0.53; O 8.21 1.15 1.69"}}, {"copies": 12, "per_nm²": 8.8, "mean_of_all_copies_eV": {"rev-vdW-DF2": -0.83, "r²SCAN+rVV10": -0.84, "optB88-vdW": -0.8, "RPBE": -0.3}, "in_rev-vdW-DF2": {"copies_by_their_bonds": {"C to 1 Ti": 10, "C to 1 Si": 2}, "bonds_to_the_slab_Å": {"C–Si": "1.84 to 1.87", "C–Ti": "2.05 to 2.09"}, "to_the_nearest_other_copy_Å": "2.82 to 3.08", "mean_bader_charge_e": -0.44, "work_function_eV": 5.67, "largest_move_of_a_slab_atom_Å": 1.43, "the_last_copy_is_bonded": "C to 1 Si", "the_last_copy's_wavenumbers_cm-1": "71 82 323 331 367 1966", "structure_Å": "C 5.21 4.79 0.35; O 5.30 4.75 1.52; C -0.82 7.66 1.05; O -0.58 7.52 2.18; C 8.01 8.80 0.47; O 8.12 8.82 1.63; C 4.73 0.43 1.16; O 4.61 0.42 2.32; C 5.15 7.74 1.10; O 5.35 7.62 2.23; C 10.92 0.57 1.04; O 10.95 0.65 2.19; C 2.36 4.01 1.09; O 2.62 3.92 2.22; C 1.86 1.30 0.35; O 1.82 1.28 1.51; C 2.05 8.84 0.52; O 2.14 8.88 1.68; C 7.45 1.19 1.60; O 7.75 0.71 2.61; C 8.28 3.84 1.05; O 8.55 3.78 2.19; C -0.50 4.51 2.10; O -0.54 4.63 3.24"}}, {"copies": 15, "per_nm²": 11.0, "mean_of_all_copies_eV": {"rev-vdW-DF2": -0.73, "r²SCAN+rVV10": -0.75, "optB88-vdW": -0.71, "RPBE": -0.2}, "in_rev-vdW-DF2": {"copies_by_their_bonds": {"C to 1 Ti": 8, "C to 1 Si": 5, "C to 1 Si and 1 Ti": 2}, "bonds_to_the_slab_Å": {"C–Si": "1.84 to 2.40", "C–Ti": "2.03 to 2.10"}, "to_the_nearest_other_copy_Å": "2.56 to 2.89", "mean_bader_charge_e": -0.48, "work_function_eV": 5.54, "largest_move_of_a_slab_atom_Å": 1.47, "the_last_copy_is_bonded": "C to 1 Si and 1 Ti", "the_last_copy's_wavenumbers_cm-1": "96 163 337 405 439 1846", "structure_Å": "C 6.40 9.79 2.05; O 6.28 10.09 3.16; C 0.41 9.95 2.01; O 0.25 10.28 3.10; C 7.90 4.34 1.04; O 7.97 4.48 2.19; C -1.13 4.92 0.40; O -1.15 4.84 1.56; C 2.00 4.30 1.09; O 2.04 4.37 2.24; C 5.11 7.58 1.02; O 5.34 7.38 2.15; C -0.79 7.62 1.04; O -0.56 7.40 2.17; C 8.36 7.93 2.20; O 8.36 7.79 3.35; C 2.62 11.21 0.86; O 3.05 10.85 1.92; C 5.98 2.25 2.01; O 5.70 2.29 3.12; C 2.39 8.01 2.19; O 2.38 7.91 3.34; C 4.83 4.94 0.28; O 4.81 4.88 1.45; C 9.47 0.84 0.75; O 8.87 1.14 1.71; C 2.50 1.16 0.32; O 2.65 1.20 1.49; C 8.56 11.34 1.01; O 8.99 11.10 2.07"}}, {"copies": 18, "per_nm²": 13.2, "mean_of_all_copies_eV": {"rev-vdW-DF2": -0.64, "r²SCAN+rVV10": -0.66, "optB88-vdW": -0.61, "RPBE": -0.05}, "in_rev-vdW-DF2": {"copies_by_their_bonds": {"C to 1 Ti": 6, "C to 1 Si": 6, "C to 1 Si and 1 Ti": 4, "C to 3 Si and 2 Ti; O to 1 Si": 1, "C to 2 Si": 1}, "bonds_to_the_slab_Å": {"C–Si": "1.84 to 2.43", "C–Ti": "2.00 to 2.51", "O–Si": "1.75"}, "to_the_nearest_other_copy_Å": "2.43 to 2.81", "mean_bader_charge_e": -0.59, "work_function_eV": 5.29, "largest_move_of_a_slab_atom_Å": 1.39, "the_last_copy_is_bonded": "C to 1 Ti", "the_last_copy's_wavenumbers_cm-1": "148 211 381 456 471 1797", "structure_Å": "C 5.01 4.98 0.29; O 5.05 4.93 1.46; C 5.95 10.01 2.44; O 5.45 10.12 3.45; C 2.59 7.69 2.17; O 2.69 7.39 3.28; C 8.30 7.98 0.00; O 7.82 8.66 1.10; C 8.97 6.34 2.12; O 8.78 6.50 3.23; C 2.57 11.20 0.81; O 3.04 10.85 1.86; C 2.20 4.37 1.03; O 2.37 4.48 2.17; C 0.93 9.72 2.30; O 0.80 9.89 3.42; C 7.91 11.41 1.00; O 8.04 11.36 2.17; C 8.45 0.92 0.31; O 8.55 0.89 1.49; C 8.25 3.77 1.04; O 8.46 3.57 2.18; C 5.99 2.21 2.00; O 5.56 2.26 3.06; C -1.35 9.99 0.96; O -1.71 9.83 2.11; C -0.53 7.49 0.94; O -0.23 7.29 2.07; C -0.73 4.66 0.41; O -0.74 4.67 1.59; C 2.65 1.17 0.36; O 2.90 1.22 1.52; C 0.52 2.18 2.06; O 0.44 2.54 3.14; C 5.24 7.66 0.99; O 5.49 7.43 2.11"}}], "denser_layers": "With 21 copies DFT's relaxations left no such layer: two copies came within bonding distance (7 starts). So the last row is where the search ended, and a real layer may saturate before or after it.", "whether_the_methods_agree_on_further_copies": {"margin_eV": 0.05, "on_each_member's_sign": {"agree": 3, "disagree": 1}, "on_each_pair's_order": {"agree": 6, "disagree": 0}}, "doubts": ["Some of these results are doubtful; see the notes after them."], "notes_on_the_results": {"doubts": ["With 12, 15, 18 in the cell, atoms of the slab move by up to 1.5 Å, which the listed structures don't show. So those energies include a lifting of atoms or a rebuilding of the face, which wasn't searched for itself. They can lie several eV a cell above the lowest, so no further copy's energy is listed between such a row and the next."]}, "run_times": ["a search for a fragment's layers with the learned potential PET-MAD (132 atoms): 3,553 s on 16 vCPUs (AMD EPYC).", "anneals by molecular dynamics, and relaxations with a learned potential, and not DFT, 9 runs (74 to 120 atoms): 100 to 162 s each on one shared H100.", "relaxations with a learned potential, and not DFT, 9 runs (74 to 120 atoms): 1 to 8 s each on one shared H100.", "rev-vdW-DF2 relaxation of a slab in our DFT code, 38 runs (72 to 120 atoms): 25 to 1,003 s each on 16 vCPUs (AMD EPYC, Intel Xeon).", "rev-vdW-DF2 single point on a slab in our DFT code, with a search for lower electronic states, 9 runs (72 to 108 atoms): 14 to 438 s each on 16 vCPUs (AMD EPYC).", "r²SCAN+rVV10 single point on a slab in our DFT code, with a search for lower electronic states, 8 runs (72 to 108 atoms): 85 to 262 s each on 16 vCPUs (AMD EPYC).", "optB88-vdW single point on a slab in our DFT code, with a search for lower electronic states, 8 runs (72 to 108 atoms): 27 to 102 s each on 16 vCPUs (AMD EPYC).", "RPBE single point on a slab in our DFT code, with a search for lower electronic states, 8 runs (72 to 108 atoms): 19 to 61 s each on 16 vCPUs (AMD EPYC).", "rev-vdW-DF2 force constants of an adsorbate by finite differences in our DFT code, 7 runs (74 to 108 atoms): 211 to 341 s each on 16 vCPUs (AMD EPYC)."]}